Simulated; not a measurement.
{"material": "amorphous Sb₃₈As₂₀Te₄₂", "family": "infrared chalcogenide glasses", "design": {"base": "Te", "second": "As", "second_percent": 20, "third": "Sb", "third_percent": 38, "fourth": null, "fourth_percent": 0}, "nominal_atomic_percent": {"As": 20.0, "Sb": 38.0, "Te": 42.0}, "method": "One cell of this glass, which learned potentials quenched from the melt and DFT then relaxed. One cell's values scatter about the glass's. The melts were cooled under a load, which was chosen to bring six trial glasses near their measured densities. So fast a quench leaves more disorder than a real glass has, and the composition may really crystallise or unmix. VASP then calculated the cells in r²SCAN+rVV10 at one k-point, without spin. A cell counts as relaxed if no force is over 0.15 eV/Å. A learned potential proposes how the ions follow a strain or a field, and directions in which it slides are pinned. That can leave one cell's modulus a fifth too high. The moduli are Voigt's averages, an upper bound. Neighbours are counted within 0.4 Å of the sum of their covalent radii but not across four-membered rings, and their means are over the atoms. The mean bond length averages each kind of bond's median. The formation energy is from the elements' crystals and molecules, whose runs had their own cutoff and k-meshes, with no correction. The electrons' responses are plain r²SCAN's. The spectrum is of independent electrons on a finer mesh, with the empty bands raised by HSE06's shift. Tauc's line is fitted where α is 100,000 to 400,000 per cm. The index is at 1550 nm, from that spectrum alone. The index leaves out the defects' absorption, below the Tauc gap or under 0.25 eV in r²SCAN. A nearly gapless cell's index can be a fifth from the others'.", "check_against_measurements": {"summary": "Against measurements on chalcogenide films and glasses, this method's mean error, and its root-mean-square error in a change, were: density 3% low and 4% (32 cases, and 1 with no value); Young's modulus 14% low and 20% (32 cases); index 7% high and 11% (18 cases); dielectric constant κ 4% high and 24% (8 cases, and 2 with no value); Tauc gap 22% low and 29% (27 cases). Over amorphous materials of all sorts, they were 1% high and 2% for 50 bond lengths, and 1% high and 13% for 53 coordination numbers. Between like materials the Tauc gap did no better than predicting no change. There were too few cases to judge dielectric constant κ. No formation energy or thermal conductivity was compared.", "properties": {"density": {"bar": "met", "least_change_taken_as_resolved": "10%"}, "Young's modulus": {"bar": "missed, with an error in a change of 20%, against a bar of 13% and 44% for predicting no change", "least_change_taken_as_resolved": "22%"}, "refractive index": {"bar": "missed, with an error in a change of 11%, against a bar of 3.5% and 22% for predicting no change", "least_change_taken_as_resolved": "13%"}, "mean bond length": {"bar": "missed, with an error in a change of 2.7% among films, against a bar of 2% and 22% for predicting no change", "least_change_taken_as_resolved": "4%"}, "mean coordination number": {"bar": "missed, with an error in a change of 13% (15% among films), against a bar of 10% and 69% for predicting no change", "least_change_taken_as_resolved": "17%"}}, "failed": {"Tauc gap, between like materials": "an error in a change of 29%, against a bar of 9% and 24% for predicting no change"}}, "atoms_in_the_cell": {"As": 20, "Sb": 38, "Te": 42}, "density_g_per_cm3": 5.825, "youngs_modulus_gpa": 21.896, "mean_coordination": 2.74, "mean_bond_length_angstrom": 2.811, "formation_energy_ev_per_atom": 0.063, "bulk_modulus_gpa": 19.976, "shear_modulus_gpa": 8.311, "failures": [], "structure_from_the_learned_potential": {"cubic_cell_side_angstrom": 14.637, "positions_angstrom": {"As": [[7.342, 4.281, 9.685], [12.273, 9.326, 6.346], [9.269, 0.144, 4.342], [12.155, 8.947, 8.807], [13.508, 4.248, 11.096], [11.734, 12.912, 2.023], [12.529, 2.067, 11.234], [12.428, 10.828, 3.093], [10.871, 6.479, 6.142], [4.973, 6.713, 0.421], [5.709, 10.672, 14.604], [5.382, 2.701, 6.623], [6.803, 14.538, 4.185], [1.129, 9.216, 3.969], [12.538, 11.791, 6.36], [0.131, 10.655, 14.524], [10.383, 2.275, 10.105], [6.353, 2.31, 4.405], [9.343, 12.943, 2.715], [14.528, 8.373, 5.951]], "Sb": [[6.318, 13.256, 6.5], [3.673, 0.033, 6.461], [11.95, 12.694, 13.114], [12.934, 1.971, 14.161], [7.123, 5.684, 3.881], [4.955, 11.503, 4.652], [7.851, 2.599, 7.68], [3.611, 13.751, 0.271], [6.038, 10.38, 8.59], [8.55, 7.789, 5.279], [10.787, 5.724, 11.927], [9.15, 0.288, 11.445], [11.008, 6.509, 8.772], [9.218, 7.539, 0.246], [0.962, 2.063, 8.554], [9.467, 10.05, 11.251], [12.242, 2.257, 2.437], [12.562, 9.362, 0.794], [5.307, 7.835, 2.87], [13.636, 5.244, 8.456], [1.708, 3.492, 4.774], [2.183, 8.081, 7.641], [5.463, 1.181, 11.403], [11.157, 0.771, 7.986], [11.69, 5.264, 3.084], [2.607, 4.658, 0.979], [0.962, 13.436, 11.849], [3.986, 2.331, 3.142], [4.788, 3.508, 9.84], [6.218, 1.937, 0.547], [7.011, 6.336, 7.994], [2.132, 5.962, 11.487], [1.792, 8.544, 0.187], [13.648, 5.831, 5.385], [5.107, 5.355, 6.06], [13.584, 0.12, 9.453], [9.938, 12.196, 7.22], [9.9, 4.184, 5.143]], "Te": [[3.59, 10.74, 1.481], [9.335, 2.038, 2.544], [10.365, 7.865, 2.99], [0.712, 2.825, 2.138], [3.28, 14.279, 3.341], [12.389, 7.946, 12.196], [7.296, 5.468, 0.402], [2.565, 11.891, 6.251], [10.965, 12.755, 10.407], [10.563, 0.396, 14.076], [7.595, 2.638, 12.708], [6.928, 11.363, 11.256], [0.569, 5.967, 13.907], [5.359, 8.989, 5.842], [14.63, 7.846, 9.549], [2.82, 6.156, 3.392], [0.279, 11.619, 3.355], [2.98, 0.208, 9.258], [2.794, 8.999, 12.058], [14.264, 12.067, 8.275], [9.207, 9.589, 8.174], [0.728, 1.002, 5.868], [2.267, 5.249, 7.678], [5.118, 7.808, 9.492], [12.212, 2.93, 6.439], [7.449, 9.587, 1.67], [14.402, 7.678, 2.303], [3.627, 12.59, 12.263], [3.684, 1.882, 13.84], [5.439, 8.466, 13.086], [6.481, 13.781, 0.271], [4.703, 5.069, 12.201], [12.893, 14.51, 3.776], [3.211, 11.156, 8.909], [9.895, 11.03, 14.104], [9.062, 11.184, 4.641], [8.386, 7.311, 11.82], [1.179, 3.062, 11.577], [14.449, 10.729, 11.905], [10.716, 4.79, 0.051], [0.22, 14.332, 14.464], [7.233, 0.23, 9.134]]}}, "structure_relaxed_by_dft": {"cubic_cell_side_angstrom": 14.849, "positions_angstrom": {"As": [[7.334, 4.495, 9.989], [12.228, 9.598, 6.132], [9.586, 0.219, 4.282], [11.956, 9.436, 8.607], [13.552, 4.497, 11.349], [11.956, 13.095, 1.84], [12.786, 2.182, 11.14], [12.686, 11.044, 3.031], [10.991, 6.409, 6.393], [4.905, 6.806, 0.626], [5.851, 10.67, 0.098], [5.663, 2.729, 6.867], [7.039, 14.831, 4.255], [1.073, 9.436, 4.189], [12.6, 12.045, 6.135], [0.209, 10.846, 14.736], [10.499, 2.272, 10.332], [6.608, 2.377, 4.628], [9.54, 13.278, 2.583], [14.54, 8.72, 6.122]], "Sb": [[6.528, 13.549, 6.586], [3.881, 0.133, 6.638], [12.043, 12.737, 13.248], [13.326, 1.933, 13.953], [7.323, 5.819, 4.178], [5.188, 11.705, 4.833], [8.081, 2.881, 8.023], [3.596, 13.982, 0.224], [5.827, 10.509, 8.973], [8.934, 7.963, 5.369], [10.766, 5.682, 12.093], [9.314, 0.213, 11.662], [11.204, 6.855, 8.993], [9.201, 7.298, 0.304], [0.633, 1.951, 8.373], [9.681, 9.907, 11.607], [12.698, 2.357, 2.22], [12.921, 9.471, 0.833], [5.421, 7.898, 3.151], [13.87, 5.496, 8.792], [1.696, 3.356, 4.809], [2.358, 7.911, 7.902], [5.62, 1.205, 11.663], [11.142, 0.83, 8.106], [12.134, 5.386, 3.183], [2.676, 4.755, 1.096], [0.995, 13.504, 11.777], [4.198, 2.436, 3.353], [4.813, 3.559, 10.138], [6.35, 1.809, 0.57], [6.984, 6.523, 8.269], [2.04, 6.068, 11.813], [1.977, 8.821, 0.222], [13.634, 6.187, 5.626], [5.257, 5.348, 6.253], [13.616, 14.828, 9.45], [10.069, 12.568, 6.909], [10.233, 4.123, 5.075]], "Te": [[3.703, 10.966, 1.524], [9.636, 2.131, 2.495], [10.565, 7.854, 2.937], [0.926, 2.614, 2.136], [3.625, 14.569, 3.391], [12.264, 8.03, 12.265], [7.101, 5.398, 0.604], [2.767, 12.181, 6.34], [10.993, 12.744, 10.627], [10.894, 0.374, 14.202], [7.783, 2.561, 12.992], [6.929, 11.19, 11.516], [0.594, 6.133, 14.334], [5.739, 9.212, 6.018], [0.117, 7.966, 9.703], [2.73, 6.177, 3.537], [0.344, 11.791, 3.341], [2.9, 0.511, 9.366], [2.75, 9.304, 12.286], [14.337, 12.332, 8.087], [9.402, 10.08, 8.209], [0.839, 0.79, 5.785], [2.239, 5.102, 7.912], [4.84, 7.846, 9.688], [12.403, 2.763, 6.437], [7.532, 9.525, 1.823], [14.808, 7.899, 2.365], [3.67, 12.93, 12.377], [3.808, 1.935, 14.118], [5.377, 8.463, 13.424], [6.461, 13.867, 0.144], [4.643, 5.136, 12.524], [13.094, 14.763, 3.544], [2.995, 11.198, 8.965], [9.96, 11.07, 14.271], [9.255, 11.408, 4.383], [8.367, 7.287, 12.06], [1.03, 3.294, 11.706], [14.78, 10.701, 12.132], [10.644, 4.692, 14.74], [0.254, 14.471, 14.353], [7.395, 0.453, 9.382]]}}, "run_times": ["melt and quench on a learned NEP in LAMMPS, and an anneal on PET-MAD-S 1.6, 6 runs (100 atoms): 1,149 to 1,478 s each on 4 vCPUs (AMD EPYC).", "r²SCAN+rVV10 relaxation in VASP, 6 runs (100 atoms): 666 to 1,457 s each on 16 vCPUs (AMD EPYC, Intel Xeon).", "r²SCAN response to a field in VASP, with no result, 3 runs: 101 to 11,066 s each on 16 vCPUs (AMD EPYC).", "r²SCAN+rVV10 elastic constants in VASP, 6 runs (100 atoms): 850 to 1,960 s each on 16 vCPUs (AMD EPYC, Intel Xeon).", "HSE06 levels in VASP, 4 runs (100 atoms): 148 to 281 s each on 16 vCPUs (AMD EPYC, Intel Xeon).", "r²SCAN optical spectrum in VASP, 4 runs (100 atoms): 538 to 921 s each on 16 vCPUs (AMD EPYC, Intel Xeon).", "r²SCAN response to a field in VASP (100 atoms): 6,240 s on 16 vCPUs (AMD EPYC).", "r²SCAN+rVV10 force constants in VASP (100 atoms): 774 s on 16 vCPUs (AMD EPYC)."]}